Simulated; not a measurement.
{"formula": "BaSc2Sb2O", "space_group": "P4/mmm", "property": "electron–phonon coupling and superconductivity", "method": {"name": "Harmonic phonons and their coupling to the electrons by linear response in r²SCAN, without spin–orbit coupling, and then the isotropic Eliashberg equations, with an assumed μ* of 0.13, the conventional value (arXiv:cond-mat/9604124), which we take at the phonons' root mean square energy", "program": "dft", "known_error": "In our tests on 39 superconductors it gave 0.3 to 5.5 times the measured transition temperature, and typically 1.3 times, on 20 its λ was typically 1.5 times the value inferred from experiment, and a few metals that hardly superconduct, or don't, got transitions of up to 12 K."}, "notes": ["The mesh of phonons stands for a supercell 12 Å wide. The electrons' smearing of 0.4 eV, with which the phonons were calculated, can hide a weak charge-density wave. For the sums over the Fermi surface, the phonons and their coupling were interpolated onto a much denser mesh.", "With an eighth of the points on the mesh for the Fermi surface, λ comes out within 1%. The full mesh's density of states is within 3% of the converged one. The phonons' own mesh wasn't refined. At q = (0, 0, 0.5), q = (0.5, 0, 0.5) and q = (0.5, 0.5, 0.5) in the reciprocal axes of the cell that is given, where a distortion would double the primitive cell, the phonons are merely interpolated, so an instability there could be missed.", "A transition temperature of zero means that none was found down to 0.1 K."], "values": {"electron_phonon_coupling_lambda": 0.16, "lambda_by_the_element_that_moves": {"Ba": 0.02, "Sc": 0.06, "Sb": 0.05, "O": 0.04}, "three_lowest_branches_share_of_lambda_percent": 7, "most_strongly_coupled_share_of_the_zone_that_gives_half_of_lambda_percent": 13, "superconducting_temperature_K": 0.0, "superconducting_temperature_at_other_mu_star_K": {"0.10": 0, "0.16": 0}, "superconducting_temperature_anisotropic_K": 0.0, "sommerfeld_coefficient_with_phonon_enhancement_mJ_per_K2_per_mol_of_formula_units": 2.3, "states_of_both_spins_at_fermi_level_per_eV_per_atom": 0.14, "plasma_energy_eV": 1.8, "root_mean_square_fermi_speed_1e6_m_per_s": 0.47, "coupling_weighted_logarithmic_mean_phonon_energy_meV": 21, "coupling_weighted_root_mean_square_phonon_energy_meV": 28, "lambda_times_mean_square_phonon_energy_meV2": 120, "phonon_energy_below_which_half_of_lambda_lies_meV": 22, "highest_phonon_energy_meV": 54}, "structure": {"cell": {"a": 4.361, "c": 7.816}, "sites": [["Ba", "1a", 0, 0, 0], ["Sc", "2e", 0, 0.5, 0.5], ["Sb", "2h", 0.5, 0.5, 0.2415], ["O", "1b", 0, 0, 0.5]], "relaxed_in": "r²SCAN+rVV10", "starting_structure": "a calculated one from the Alexandria database"}, "ground_state": {"method": "r²SCAN+rVV10", "program": "dft", "energy_above_hull_meV_per_atom": 20, "magnetic_order": "none"}, "notes_on_the_results": {"notes": ["The values aren't for the structure given, but for the one to which it relaxes again in r²SCAN without dispersion forces, where its volume is 1.7% larger."]}, "run_times": {"this_property": ["r²SCAN single point, 2 runs (6 atoms): 9 s (64 k-points) and 22 s (576 k-points) on 4 vCPUs (Intel Xeon).", "r²SCAN relaxation (6 atoms, 294 k-points, 5 steps): 21 s on 4 vCPUs (Intel Xeon).", "r²SCAN DFPT electron–phonon coupling with its ground state, Boltzmann resistivity and Eliashberg equations (6 atoms, 216 k-points, 8-point q-mesh, 4,096-point fine k- and q-mesh): 31 min on 16 vCPUs (Intel Xeon).", "Together these used 8.3 vCPU-hours."]}}